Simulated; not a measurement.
{"property": "adsorption energy", "adsorbate": "BCl3", "adsorbate_name": "boron trichloride", "adsorbate_formula": "BCl3", "surface": "bare NiAl(110)", "series": ["Adsorption of chlorinating gases on bare NiAl(110), changing the gas", "Adsorption of compounds of B on bare NiAl(110), changing the ligands", "Adsorption of the compounds MCl3 on bare NiAl(110), changing the central atom M", "Adsorption of BCl3 on bare silicides and aluminides, changing the compound"], "definition": "The energy of the slab with one adsorbate, less those of the relaxed clean slab and the free adsorbate, so that a negative one means binding. It has no zero-point, thermal or spin–orbit term.", "method": "Plane-wave PAW DFT, with a dipole correction and Gaussian smearing of 0.2 eV, extrapolated to none. r²SCAN+rVV10 relaxed the slabs at a cutoff of 570 eV with a shifted 2×2 mesh, and their energies are single points with a Γ-centred 3×3 mesh. rev-vdW-DF2 and vdW-DF2 each relaxed the lowest structure and its references again, with no search of its own (so a looser form may be lower in it) and with the slab scaled to its own lattice, at 510 eV (570 for vdW-DF2). The free adsorbate is in a box, at Γ with 0.01 eV of smearing. The DFT code's cutoffs are the middle of a smooth edge, and its single points have its search for lower electronic states. The slab's runs have no spin.", "slab": "The slab was cut from the bulk crystal, with 4 atomic layers. The lowest 2 are held at the bulk's places. Its cell has 32 Ni and 32 Al, and one adsorbate on one side, which is 1.08 per nm².", "search": "The learned potential PET-MAD with D3 and another learned potential proposed poses from 208 starts and 48 further moves. DFT took a few steps in 10 trials, and went on to relax 4. The search was for the whole molecule, and didn't look for its reactions, whose products may lie much lower. Starts were put in contact, so a barrier may lie between the gas and a structure here.", "known_errors": "Against 16 measured energies of NH₃ and small organic molecules on Cu, Ag, Au and Pt, r²SCAN+rVV10 failed our check. It missed them by 0.22 eV on average (31% of their mean), always binding too strongly, and changes between like cases by 0.22 eV (42%). The other methods' errors in the energies were 11% in rev-vdW-DF2, 34% in vdW-DF2 and 55% in RPBE (4 cases). None of those adsorbates had B or Cl. Against the RPA on its own structures, on Cu, Ru, Mo and TiN, r²SCAN+rVV10 bound molecules more strongly by 0.42 eV on average (44%, in 38 cases), and atoms and radicals by 0.45 eV (12%, in 17). rev-vdW-DF2 did so by 21% and 13%. In 70 random cases, two searches that were at least as thorough as this one differed by over 0.05 eV in five (by up to 1.2 eV, or about 50%), and in a sixth only one of them found a minimum with the molecule whole. So a lower structure is missed in a few per cent or more. In 25 cases, 1.3 to 2 times the area moved the energy by 0.02 eV on average (1%), and 0.19 at most. On ten metallic faces two more held layers moved CO's and O's energies by 0.06 eV on average (2%), and by 0.13 at most.", "adsorption_energy_eV": {"r²SCAN+rVV10": -0.67, "rev-vdW-DF2": -0.62, "vdW-DF2": 0.01}, "agreement": "The functionals disagree on the sign, which is negative only in r²SCAN+rVV10 and rev-vdW-DF2. They span 0.68 eV, or 101% of r²SCAN+rVV10's value.", "in_r²SCAN+rVV10": {"geometry": {"about": "A bond here is a distance within 0.4 Å of the sum of two covalent radii, or 0.3 Å with H.", "binding": "Its B is bonded to 1 Ni of the surface; 2 of its Cl are each bonded to 1 Al of the surface.", "bonds_to_the_surface": {"adsorbate B (which had bonds to 3 Cl) to surface Ni": {"ang": [2.02], "bond_index_ICOBI": [0.5]}, "adsorbate Cl (which had bonds to 1 B) to surface Al": {"ang": [2.38, 2.38], "bond_index_ICOBI": [0.43, 0.43]}}, "height_of_its_lowest_B_over_the_outermost_Al_and_Ni_ang": 1.96, "its_most_changed_bonds_free_and_adsorbed_ang": {"B–Cl": [[1.739, 1.993], [1.739, 1.993], [1.739, 1.818]]}, "angles_free_and_adsorbed_deg": {"at its bonded B": [[120.0, 120.0, 120.0], [101.5, 105.9, 106.0]]}, "largest_move_in_the_slab_but_for_H_ang": {"Al": 0.13}, "shortest_distance_to_its_periodic_images_ang": 7.26}, "parts_of_the_energy_eV": {"straining_the_slab": 0.15, "straining_the_adsorbate": 2.83, "joining_the_two_in_those_shapes": -3.65}, "rVV10's_term_within_the_whole_eV": -0.4, "bader_charges_e": {"net_on_the_adsorbate's_atoms": -0.96, "at_its_closest_bonds_before_and_after": {"adsorbate B (which had bonds to 3 Cl)": [2.12, 1.28], "surface Ni": [-1.81, -1.76], "adsorbate Cl (which had bonds to 1 B)": [-0.71, -0.75], "surface Al": [1.51, 1.81]}}, "dipole_of_the_free_adsorbate_debye": 0.0, "work_function_clean_and_covered_eV": [4.87, 5.16], "d_band_centre_of_the_clean_site_from_the_fermi_level_eV": {"Ni": -1.65}, "vibrations": {"about": "Harmonic and unscaled. The slab is fixed but for atoms bonded to the adsorbate (unless 6.5 or more times as heavy as their partner), so some modes are partly the slab's. The zero-point change is with all of it fixed. The adsorbed list has only modes with over 12% of their kinetic energy on the adsorbate, so it may lack the Al–Cl stretching against the surface, in which mostly the slab's lighter atom moves. Modes against the surface are rough, and those under 100 cm⁻¹ aren't listed.", "free_per_cm": [956, 953, 471, 455, 254, 254], "adsorbed_per_cm": [703, 497, 425, 314, 281, 255, 228, 228, 217, 204, 181, 176, 121, 119, 100], "change_of_zero_point_energy_on_adsorption_eV": -0.02}, "other_relaxed_structures": [{"binding": "No atom of it is within bonding distance of the surface, and it has no ordinary hydrogen bond.", "energy_from_the_same_zero_eV": -0.37}], "structure": {"about": "In Å, from the slab's nearest atom, with z along the outward normal.", "cell_ang": [[11.43, 0.0, 0.0], [-5.715, 8.082, 0.0], [0.0, 0.0, 27.0]], "adsorbate": ["B 0.26 0.00 2.00", "Cl 1.37 1.55 2.60", "Cl -1.20 0.00 3.08", "Cl 1.38 -1.54 2.59"], "nearest_atoms_of_the_slab": ["Ni 0.00 0.00 0.00", "Al 1.43 2.02 0.27", "Al 1.43 -2.02 0.26", "Al -1.45 2.02 0.10", "Al -1.45 -2.02 0.10", "Ni 2.95 0.00 -0.12", "Ni -2.92 0.00 -0.09", "Al 4.32 -2.04 0.13", "Al 4.32 2.03 0.12", "Ni -0.01 4.02 -0.08"]}}, "as_the_other_functionals_relaxed_it": {"rev-vdW-DF2": {"lattice_longer_by_percent": 0.8, "bond_from_its_B_to_Ni_ang": 2.04}, "vdW-DF2": {"lattice_longer_by_percent": 2.8, "bond_from_its_B_to_Ni_ang": 2.08}}, "orbital_levels_from_the_vacuum_eV": {"about": "An empty level within 1.2 eV of the vacuum is left out.", "r²SCAN+rVV10": {"free_adsorbate": {"highest_filled": -8.0, "lowest_empty": -2.4}}}, "runs_below": "They are those on the slab with its adsorbate, and any that ran out of memory. The references' had like inputs, and are left out with their warnings. The first steps were stopped after six on purpose, which the DFT code can call a failure.", "run_times": ["relaxations with a learned potential, and not DFT (68 atoms): 14 s on one shared H100.", "search for poses with the learned potential PET-MAD-S 1.6.0 and D3 (68 atoms): 700 s on 16 vCPUs (AMD EPYC).", "r²SCAN+rVV10 first steps from several poses in the DFT code, 3 runs (68 atoms): 214 to 747 s each on 8 vCPUs (AMD EPYC).", "r²SCAN+rVV10 relaxation, 2 runs (68 atoms): 64 to 114 s each on 8 vCPUs (AMD EPYC).", "r²SCAN+rVV10 forces at displaced structures, for vibrations, in the DFT code (68 atoms): 1,527 s on 8 vCPUs (AMD EPYC).", "r²SCAN+rVV10 single point, 3 runs (68 atoms): 202 to 462 s each on 8 vCPUs (AMD EPYC).", "rev-vdW-DF2 relaxation (68 atoms): 198 s on 8 vCPUs (Intel Xeon).", "rev-vdW-DF2 single point (68 atoms): 48 s on 8 vCPUs (Intel Xeon).", "vdW-DF2 relaxation (68 atoms): 242 s on 8 vCPUs (Intel Xeon).", "vdW-DF2 single point (68 atoms): 111 s on 8 vCPUs (AMD EPYC)."]}